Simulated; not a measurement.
{"material": "amorphous SiO₂/largely crystalline HfO₂ with an oxide layer of 75% Y and 25% Tl", "family": "dipole layers between amorphous silica and largely crystalline hafnia", "design": {"dopant": "Tl", "codopant": "Y", "share": 75}, "added_cations_1e14_per_cm2": {"Tl": 1.81, "Y": 5.44}, "method": "Learned potentials made this structure. NEP89 quenched the two films, and PET-MAD relaxed them, and then, with every mass set to 25 u, melted the middle of the stack at 5000 K, held it at 3200 K for 4.5 ps, cooled it to 1400 K in 9 ps and then to 100 K, and relaxed it. r²SCAN at 500 eV (PAW, Γ point, dipole correction) then relaxed it for up to 12 steps, towards 0.12 eV/Å. Atoms tagged 0 stayed where the potentials put them, and those tagged 2 moved as one body. The undoped stacks' and crystalline oxides' values were calculated beforehand in the DFT code, with the same PAW files. A threshold shift is the vacuum step of a blank, which is the same stack with a layer of HfO₂, less this stack's.", "check_against_measurements": "This method missed its check: for six elements, differences between mean shifts were 0.32 V off, where 0.25 was allowed and predicting no change gives 0.44. That supports a large change's direction, and not its size. The other quantities are unchecked. No measured shift was compared for Tl. Measured with Y alone, in other stacks: −0.14 V for 0.1 nm of its oxide, and −0.22 V for 0.7 nm (Zheng et al., IEEE Transactions on Electron Devices, 2022).", "limits": "There is no silicon channel, gate metal or fixed charge, and the layer was put at the interface by hand. The potentials have no explicit long-range electrostatics. PET-MAD's energies favour large dipoles more than r²SCAN's do, so it probably exaggerates differences between layers. The slab's free faces can set its gap. The melt's height is fixed by an assumed volume for each oxide, which the added thickness mostly repeats.", "note": "This is one small glass. Its step scatters from glass to glass by 0.6 to 1.2 V, depending on the layer, so only the mean of many is a prediction. A state's shares are as the DFT code divides it among the atoms, and another division would give other shares.", "zero_of_the_shifts": "The blank only adds HfO₂ to HfO₂, which should shift nothing, yet its vacuum step lies 0.26 ± 0.05 V from that of the stack with no layer, for an unknown cause. So the zero of these shifts is unsure by about that much, and those from the blank were mostly more negative than the measured ones.", "threshold_shift_of_all_cells_V": {"mean": -0.614, "standard_error": 0.071, "cells": 126, "mean_from_the_stack_with_no_layer": -0.345}, "r2SCAN": {"vacuum_step_hafnia_less_silica_eV": 0.201, "slab_gap_eV": 3.737, "highest_filled_state_shares": {"O": 0.95, "Si": 0.0, "Hf": 0.04, "Tl": 0.0, "Y": 0.0}, "lowest_empty_state_shares": {"O": 0.57, "Si": 0.18, "Hf": 0.0, "Tl": 0.02, "Y": 0.23}, "threshold_shift_V": -1.199, "largest_force_left_eV_per_angstrom": 0.098, "dopants": {"Tl": {"effective_coordination_number": 3.34, "oxygen_bond_angstrom": 2.611, "share_of_its_oxygens_on_Si": 0.29, "share_of_its_oxygens_on_Hf": 0.86}, "Y": {"effective_coordination_number": 4.92, "oxygen_bond_angstrom": 2.241, "share_of_its_oxygens_on_Si": 0.36, "share_of_its_oxygens_on_Hf": 0.72}}, "Si_O_Si_bridges": 42, "oxygens_on_one_Si": 12, "O_O_bonds": 0}, "structure_from_the_learned_potentials": {"cell_angstrom": [10.5, 10.5, 30.0], "elements": "O O Si Si Si Si O Si O O O Si O O O O O O O O Si Si Si Si O O O O O O O Si O O O O O O Si O Si O O O Si Si Si Si O O Si Si Si O O O Si O O O O O O Si Si Si O O O O O O Hf O O O Hf O Hf O O Hf Hf O Hf O O O O Hf O Hf Hf O O O O O O O O O O O O O O O O Hf O O Hf Hf O Hf O O O O Hf Hf Hf O Hf Hf Hf Hf O O O O O O Hf O O O O Hf Hf O O Hf O Tl Y O Y Y Y O Y O O Tl O O O Y O O", "tags": "010000111110011101010010010000100010011011011011111011111011000100110000112111222221222122211122112221212111111212222112121212211211222112112121111111111111111111", "positions_angstrom": [[1.488, 1.186, 7.29], [3.413, 1.015, 10.512], [5.208, 3.607, 6.634], [2.001, 6.512, 8.855], [0.108, 1.765, 7.984], [2.524, 10.424, 7.064], [9.209, 4.457, 9.586], [9.251, 8.179, 17.826], [2.764, 3.412, 10.857], [4.613, 10.113, 12.873], [1.322, 6.514, 16.7], [10.142, 4.735, 8.284], [2.964, 9.984, 8.583], [9.257, 5.625, 11.997], [4.729, 9.331, 10.305], [6.888, 9.422, 14.126], [0.076, 7.246, 5.49], [8.502, 7.68, 13.194], [6.92, 10.474, 6.502], [5.826, 7.872, 12.292], [5.449, 0.636, 6.836], [6.545, 5.991, 6.775], [3.651, 4.585, 11.595], [3.738, 6.014, 6.499], [5.057, 3.62, 8.25], [8.391, 3.126, 11.797], [7.717, 6.801, 6.02], [5.443, 2.107, 6.157], [2.614, 6.814, 5.666], [1.752, 9.341, 6.132], [1.95, 7.337, 10.224], [5.653, 4.68, 9.313], [9.348, 0.839, 7.475], [1.266, 7.563, 7.858], [7.644, 9.459, 11.453], [9.539, 5.99, 7.464], [3.376, 6.123, 8.084], [3.039, 8.383, 12.129], [9.38, 4.245, 11.195], [9.103, 8.836, 6.605], [4.618, 8.877, 11.859], [0.676, 1.858, 9.58], [10.342, 3.314, 7.504], [9.635, 4.905, 16.86], [7.14, 2.411, 11.005], [9.23, 7.217, 6.419], [1.343, 2.602, 10.96], [7.25, 8.626, 12.787], [4.581, 5.249, 10.415], [6.638, 3.7, 10.134], [10.321, 6.205, 16.138], [4.172, 0.146, 9.461], [2.042, 7.138, 11.844], [6.032, 1.885, 12.002], [10.211, 6.03, 14.488], [0.601, 7.48, 12.479], [9.762, 6.692, 13.095], [7.96, 9.428, 8.699], [1.493, 1.378, 12.016], [9.933, 9.987, 10.313], [6.523, 4.466, 6.208], [3.907, 4.44, 6.071], [3.986, 0.092, 6.316], [8.331, 10.144, 10.16], [1.427, 7.761, 6.242], [8.323, 10.082, 7.273], [7.814, 1.204, 10.109], [2.634, 5.715, 12.18], [5.176, 6.732, 6.308], [1.083, 5.178, 8.895], [6.45, 5.825, 8.426], [5.37, 0.556, 8.456], [7.586, 1.833, 20.408], [7.754, 8.499, 18.404], [7.52, 4.34, 22.687], [8.984, 1.556, 16.251], [3.893, 1.638, 16.904], [9.171, 5.713, 20.873], [7.521, 8.12, 24.066], [0.526, 6.874, 22.485], [4.021, 4.345, 22.697], [5.771, 5.456, 22.971], [4.019, 8.123, 24.072], [4.232, 5.665, 18.56], [5.771, 0.212, 22.979], [0.521, 4.344, 22.697], [9.27, 1.575, 24.459], [5.661, 5.612, 20.871], [2.27, 1.579, 24.466], [4.02, 2.875, 24.09], [5.771, 1.577, 24.457], [0.531, 6.633, 20.368], [7.831, 7.3, 20.325], [4.304, 3.054, 18.579], [2.271, 9.272, 24.503], [2.27, 4.024, 24.51], [4.059, 1.149, 14.856], [0.499, 4.566, 19.39], [9.267, 4.02, 24.508], [0.523, 9.598, 22.687], [4.013, 1.626, 22.504], [5.758, 0.392, 20.812], [2.269, 6.829, 24.45], [0.456, 1.286, 19.0], [7.519, 1.622, 22.501], [4.262, 0.584, 18.719], [10.318, 9.415, 18.002], [6.091, 8.296, 20.405], [2.189, 2.72, 16.924], [5.755, 4.474, 19.237], [5.919, 0.012, 16.741], [4.009, 6.874, 22.486], [5.108, 9.904, 14.942], [0.522, 8.122, 24.071], [5.773, 9.268, 24.498], [2.271, 0.218, 22.984], [7.521, 9.594, 22.68], [1.692, 8.193, 19.631], [4.438, 8.408, 18.367], [4.019, 9.599, 22.687], [0.409, 9.86, 20.021], [0.52, 2.875, 24.091], [4.088, 1.789, 20.318], [9.272, 6.825, 24.439], [0.534, 2.45, 20.577], [9.271, 5.455, 22.971], [2.27, 5.462, 22.975], [5.862, 9.74, 18.967], [5.679, 2.674, 16.292], [5.774, 4.021, 24.509], [7.443, 3.267, 18.459], [2.305, 5.81, 20.836], [5.769, 6.828, 24.437], [0.522, 1.627, 22.504], [7.52, 2.873, 24.087], [9.699, 6.842, 18.706], [9.378, 0.559, 20.904], [9.269, 9.265, 24.496], [0.373, 3.746, 11.489], [9.032, 4.684, 18.786], [9.272, 0.212, 22.98], [4.069, 8.387, 15.519], [7.519, 6.868, 22.483], [7.241, 1.687, 17.052], [7.327, 5.814, 18.91], [5.926, 6.927, 16.59], [1.433, 10.151, 10.684], [4.341, 3.91, 12.852], [4.077, 7.157, 20.253], [2.467, 4.344, 18.429], [0.532, 1.135, 16.903], [5.833, 2.926, 20.598], [2.594, 8.419, 17.192], [9.356, 7.572, 16.322], [2.055, 0.361, 20.87], [6.495, 3.946, 14.222], [9.128, 3.143, 20.334], [7.414, 0.665, 18.802], [2.41, 0.019, 16.764], [3.971, 1.72, 12.663], [2.427, 3.007, 20.344], [9.613, 8.364, 20.659]]}, "structure_after_r2SCAN": {"cell_angstrom": [10.5, 10.5, 30.0], "elements": "O O Si Si Si Si O Si O O O Si O O O O O O O O Si Si Si Si O O O O O O O Si O O O O O O Si O Si O O O Si Si Si Si O O Si Si Si O O O Si O O O O O O Si Si Si O O O O O O Hf O O O Hf O Hf O O Hf Hf O Hf O O O O Hf O Hf Hf O O O O O O O O O O O O O O O O Hf O O Hf Hf O Hf O O O O Hf Hf Hf O Hf Hf Hf Hf O O O O O O Hf O O O O Hf Hf O O Hf O Tl Y O Y Y Y O Y O O Tl O O O Y O O", "tags": "010000111110011101010010010000100010011011011011111011111011000100110000112111222221222122211122112221212111111212222112121212211211222112112121111111111111111111", "positions_angstrom": [[1.488, 1.186, 7.29], [3.387, 1.059, 10.458], [5.208, 3.607, 6.634], [2.001, 6.512, 8.855], [0.108, 1.765, 7.984], [2.524, 10.424, 7.064], [9.215, 4.495, 9.593], [9.305, 8.758, 17.557], [2.771, 3.464, 10.893], [4.573, 10.256, 12.836], [1.418, 6.926, 16.603], [10.142, 4.735, 8.284], [2.964, 9.984, 8.583], [9.287, 5.712, 11.985], [4.719, 9.355, 10.319], [6.931, 9.649, 14.068], [0.076, 7.246, 5.49], [8.518, 7.831, 13.104], [6.92, 10.474, 6.502], [5.837, 7.998, 12.338], [5.449, 0.636, 6.836], [6.545, 5.991, 6.775], [3.663, 4.677, 11.576], [3.738, 6.014, 6.499], [5.057, 3.62, 8.25], [8.399, 3.193, 11.8], [7.717, 6.801, 6.02], [5.443, 2.107, 6.157], [2.614, 6.814, 5.666], [1.752, 9.341, 6.132], [2.046, 7.346, 10.201], [5.653, 4.68, 9.313], [9.348, 0.839, 7.475], [1.266, 7.563, 7.858], [7.62, 9.582, 11.404], [9.539, 5.99, 7.464], [3.376, 6.123, 8.084], [3.049, 8.455, 12.138], [9.388, 4.314, 11.206], [9.103, 8.836, 6.605], [4.619, 8.98, 11.895], [0.681, 1.905, 9.572], [10.342, 3.314, 7.504], [9.668, 5.399, 16.727], [7.192, 2.446, 10.97], [9.23, 7.217, 6.419], [1.34, 2.65, 10.948], [7.26, 8.789, 12.769], [4.564, 5.303, 10.362], [6.663, 3.742, 10.122], [10.41, 6.663, 16.027], [4.172, 0.146, 9.461], [2.074, 7.208, 11.82], [6.062, 1.851, 11.881], [10.351, 6.329, 14.397], [0.6, 7.634, 12.31], [9.786, 6.864, 13.004], [7.96, 9.428, 8.699], [1.475, 1.436, 12.011], [9.96, 10.02, 10.271], [6.523, 4.466, 6.208], [3.907, 4.44, 6.071], [3.986, 0.092, 6.316], [8.362, 10.206, 10.125], [1.427, 7.761, 6.242], [8.323, 10.082, 7.273], [7.919, 1.29, 10.034], [2.639, 5.784, 12.195], [5.176, 6.732, 6.308], [1.083, 5.178, 8.895], [6.45, 5.825, 8.426], [5.37, 0.556, 8.456], [7.6, 2.468, 20.178], [7.796, 9.069, 18.101], [7.537, 5.048, 22.448], [8.979, 2.199, 15.993], [3.894, 2.206, 16.697], [9.202, 6.388, 20.634], [7.538, 8.829, 23.827], [0.543, 7.582, 22.245], [4.038, 5.054, 22.457], [5.788, 6.164, 22.731], [4.036, 8.832, 23.832], [4.244, 6.298, 18.315], [5.788, 0.92, 22.739], [0.538, 5.053, 22.457], [9.288, 2.283, 24.22], [5.664, 6.28, 20.626], [2.287, 2.288, 24.227], [4.037, 3.584, 23.851], [5.788, 2.285, 24.217], [0.565, 7.309, 20.138], [7.854, 7.961, 20.09], [4.323, 3.677, 18.292], [2.288, 9.98, 24.264], [2.288, 4.732, 24.27], [4.129, 1.512, 14.705], [0.533, 5.161, 19.204], [9.284, 4.728, 24.269], [0.541, 10.307, 22.447], [4.03, 2.335, 22.264], [5.781, 1.063, 20.572], [2.286, 7.538, 24.21], [0.438, 1.967, 18.722], [7.536, 2.33, 22.262], [4.267, 1.203, 18.5], [10.339, 10.024, 17.726], [6.132, 8.953, 20.166], [2.215, 3.318, 16.628], [5.761, 5.103, 19.021], [5.99, 0.558, 16.584], [4.026, 7.583, 22.246], [5.184, 10.292, 14.881], [0.54, 8.83, 23.832], [5.79, 9.976, 24.259], [2.288, 0.926, 22.745], [7.538, 10.303, 22.441], [1.702, 8.872, 19.384], [4.446, 9.046, 18.165], [4.036, 10.307, 22.447], [0.402, 10.55, 19.753], [0.538, 3.583, 23.852], [4.092, 2.447, 20.078], [9.289, 7.533, 24.199], [0.582, 3.133, 20.322], [9.288, 6.164, 22.731], [2.287, 6.17, 22.736], [5.884, 10.379, 18.745], [5.71, 3.2, 16.016], [5.791, 4.73, 24.27], [7.451, 3.874, 18.235], [2.328, 6.498, 20.597], [5.786, 7.536, 24.198], [0.54, 2.335, 22.264], [7.538, 3.581, 23.848], [9.766, 7.443, 18.456], [9.395, 1.228, 20.656], [9.286, 9.973, 24.257], [0.382, 3.802, 11.479], [9.047, 5.287, 18.655], [9.289, 0.92, 22.74], [4.04, 8.866, 15.425], [7.536, 7.577, 22.243], [7.281, 2.285, 16.849], [7.35, 6.429, 18.715], [5.864, 7.381, 16.476], [1.442, 10.181, 10.772], [4.456, 4.043, 12.778], [4.101, 7.802, 20.03], [2.464, 4.996, 18.118], [0.545, 1.783, 16.624], [5.836, 3.582, 20.363], [2.555, 9.02, 17.072], [9.52, 8.087, 16.075], [2.04, 1.079, 20.608], [6.536, 4.518, 14.136], [9.129, 3.792, 20.152], [7.469, 1.267, 18.59], [2.393, 0.614, 16.59], [4.022, 1.885, 12.557], [2.478, 3.69, 20.077], [9.625, 9.038, 20.377]]}, "run_times": ["melt and quench of 2 cells with the learned potential PET-MAD, 64 runs (162 atoms): 1,993 to 5,493 s each on 4 vCPUs (AMD EPYC, Intel Xeon).", "r²SCAN relaxation, 126 runs (162 atoms): 98 to 1,571 s each on 16 vCPUs (AMD EPYC, Intel Xeon).", "HSE06 single point, 3 runs (162 atoms): 834 to 1,563 s each on 16 vCPUs (Intel Xeon)."]}